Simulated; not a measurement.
{"formula": "CrAsS3", "space_group": "Pnma", "property": "effective masses", "method": {"name": "r²SCAN+rVV10 without spin–orbit coupling or phonons, as the bare bands' conductivity masses, averaged over each edge's carriers at 300 K", "program": "The DFT code and BoltzTraP2 26.3.1", "known_error": "We have no test on magnets, whose masses depend strongly on the functional."}, "notes": ["A carrier's mass is the harmonic mean over directions.", "The distance to the next band is the least at one k-point, among the states within 0.1 eV of the edge.", "The moments are held in their order, which a real crystal may have lost at 300 K. Another order, even of nearly the same energy, can halve or double a heavy mass.", "Coordinates of k are in the reciprocal axes of the conventional cell.", "The remaining notes are on the crystal's structure and ground state.", "Without a U, the gap in r²SCAN+rVV10 of a compound with moments on an open d shell can be several times too narrow.", "r²SCAN+rVV10 can choose the wrong magnetic order, or give one to a crystal that really has none."], "caution": "Some of these results are doubtful; see the notes after them.", "values": {"electron_mass_mₑ": 0.54, "electron_masses_by_direction_mₑ": {"along b": 0.19, "along c": 4.1, "along a": 8.3}, "electron_density_of_states_mass_mₑ": 1.6, "effective_density_of_conduction_states_at_300_K_per_cm3": 5.3e+19, "conduction_bottom_at": "Γ", "distance_to_the_next_conduction_band_of_its_spin_eV": 0.0, "hole_mass_mₑ": 1.6, "hole_masses_by_direction_mₑ": {"along c": 1.4, "along a": 1.7, "along b": 1.7}, "hole_density_of_states_mass_mₑ": 2.2, "effective_density_of_valence_states_at_300_K_per_cm3": 8e+19, "valence_top_at": "near k = (0, 0.09, 0)", "distance_to_the_next_valence_band_of_its_spin_eV": 0.12}, "structure": {"cell": {"a": 8.727, "b": 3.484, "c": 12.791}, "sites": [["Cr", "4c", 0.1461, 0.25, 0.0436], ["As", "4c", 0.05, 0.25, 0.6484], ["S", "4c", 0.006, 0.25, 0.887], ["S", "4c", 0.1729, 0.25, 0.4882], ["S", "4c", 0.2898, 0.25, 0.2061]], "relaxed_in": "r²SCAN+rVV10", "starting_structure": "a calculated one from the Alexandria database"}, "ground_state": {"method": "r²SCAN+rVV10", "program": "dft", "energy_above_hull_meV_per_atom": 2, "magnetic_order": "antiferromagnetic", "kind_of_order_is_decided_in_this_method": false}, "notes_on_the_results": {"notes": ["HSE06 puts the valence top at Γ, so the holes' masses may differ from these.", "The gap of these bands, 1.05 eV, is well under HSE06's, 1.76, but HSE06 can overstate the gaps of such compounds, so either may be the nearer.", "The remaining notes are on the crystal's structure and ground state.", "Against the structure on which the magnetic orders were first compared, the lowest one's relaxation strains the crystal by up to 2.1% and shifts atoms by up to 0.07 Å."]}, "run_times": {"this_property": ["r²SCAN+rVV10 single point with band energies, 7 runs (20 atoms, 128 k-points, spin-polarised): from 26 s (bands at 1 k-point) to 1.9 min (bands at 320 k-points) on 16 vCPUs (AMD EPYC), summing to 8.5 min.", "BoltzTraP2, band interpolation and Boltzmann transport (20 atoms, 16 bands, 621 irreducible k-points): 19 s on 4 vCPUs (Intel Xeon).", "Together these used 2.3 vCPU-hours."]}}